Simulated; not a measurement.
{"formula": "In3CrCl6", "space_group": "R-3c", "property": "effective masses", "method": {"name": "r²SCAN+U+rVV10 without spin–orbit coupling or phonons, as the bare bands' conductivity masses, averaged over each edge's carriers at 300 K", "program": "The DFT code and BoltzTraP2 26.3.1"}, "notes": ["A carrier's mass is the harmonic mean over directions.", "The distance to the next band is the least at one k-point, among the states within 0.1 eV of the edge.", "A density-of-states mass is that of one band with both spins which would hold as many carriers.", "Spin–orbit coupling on its heavy atoms can change the masses markedly.", "The moments are held in their order, which a real crystal may have lost at 300 K. Another order, even of nearly the same energy, can halve or double a heavy mass.", "These masses can depend strongly on the U, and with the same U two codes differed by a quarter in one of our tests. Real carriers in such a crystal may hop as small polarons, which are left out.", "Coordinates of k are in the reciprocal axes of the conventional cell.", "The remaining notes are on the crystal's structure and ground state.", "In our tests on five chlorides and bromides, the gap in r²SCAN with a U was up to 1.5 eV too narrow.", "r²SCAN+U+rVV10 can choose the wrong magnetic order, or give one to a crystal that really has none."], "caution": "Some of these results are doubtful; see the notes after them.", "values": {"electron_mass_mₑ": 3.4, "electron_masses_by_direction_mₑ": {"in the ab plane": 3.8, "along c": 2.8}, "electron_density_of_states_mass_mₑ": 2.8, "effective_density_of_conduction_states_at_300_K_per_cm3": 1.2e+20, "conduction_bottom_at": "Γ", "distance_to_the_next_conduction_band_of_its_spin_eV": 0.0, "distance_to_the_conduction_bottom_of_the_other_spin_eV": 1.17, "hole_mass_mₑ": 0.99, "hole_masses_by_direction_mₑ": {"in the ab plane": 0.73, "along c": 3.2}, "hole_density_of_states_mass_mₑ": 2.2, "effective_density_of_valence_states_at_300_K_per_cm3": 8.1e+19, "valence_top_at": "zone-boundary point k = (0.5, 0.5, 0)", "distance_to_the_next_valence_band_of_its_spin_eV": 0.11, "distance_to_the_valence_top_of_the_other_spin_eV": 0.0}, "structure": {"cell": {"a": 11.913, "c": 13.546}, "sites": [["In", "18e", 0.3761, 0, 0.25], ["Cr", "6b", 0, 0, 0], ["Cl", "36f", 0.0197, 0.17, 0.3972]], "relaxed_in": "r²SCAN+U+rVV10 (U = 1 eV on Cr)", "starting_structure": "a calculated one from the Alexandria database"}, "ground_state": {"method": "r²SCAN+U+rVV10", "program": "dft", "energy_above_hull_meV_per_atom": 52, "magnetic_order": "ferromagnetic", "kind_of_order_is_decided_in_this_method": false}, "notes_on_the_results": {"notes": ["Two bands of one spin meet at the conduction bottom, to within 5 meV.", "The remaining notes are on the crystal's structure and ground state.", "The magnetic order is undecided, since the lowest states are too close to rank with confidence.", "The gap depends on the order: in r²SCAN+U+rVV10 and on the same k-points, another state, with opposed spins and no net moment, has a gap that is 0.09 eV wider."], "on_the_method": {"known_error": "We have no test on magnets or on bands as narrow as its electrons', whose masses depend strongly on the functional and the U, and whose real carriers often hop as small polarons."}}, "run_times": {"this_property": ["r²SCAN+U+rVV10 single point with band energies, 6 runs (20 atoms, 128 k-points, spin-polarised): from 42 s (bands at 16 k-points) to 4.0 min (bands at 320 k-points) on 16 vCPUs (Intel Xeon), summing to 13 min.", "BoltzTraP2, band interpolation and Boltzmann transport (20 atoms, 12 bands, 539 irreducible k-points): 11 s on 4 vCPUs (Intel Xeon).", "Together these used 3.5 vCPU-hours."]}}